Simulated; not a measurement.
{"material": "VSi₂ on Cd₂SeTe(001)", "family": "semiconductors under one contact", "design": {"semiconductor": "Cd2SeTe", "face": "(001)", "contact": "VSi2"}, "name": "VSi₂ on Cd₂SeTe(001)", "semiconductor": "Cd2SeTe", "semiconductor_face": "(001)", "contact": "VSi2", "contact_structure": "CrSi₂ type", "contact_space_group": "P6_222", "spin": "none, so any magnetic order is left out", "terminating_element": null, "segregated_element": null, "method": "Periodic cells of alternating semiconductor and contact, each with two interfaces and its own orientation of the contact, which takes the strain. The learned potential PET-MAD chose each cell's endings and arrangement. Our DFT code then relaxed all but the semiconductor's middle in r²SCAN (PAW, 480 eV). A barrier joins r²SCAN's Fermi level to the bulk's HSE06 band edges through the electrostatic potential in that middle, with spin–orbit coupling in the valence edge. It and the interface energy are means of the cell's two interfaces. The interface energy is against the bulk semiconductor and the strained contact, whose strain energy is the learned potential's, at the chemical potentials given, which are in the middle of any range that is left free, and against the pure element for any added atoms. That with no reservoir has each cell at the potentials that favour it least, of those that the two crystals allow with the difference between the two mixed elements held as given. A relaxation has settled once its forces are under 0.12 eV/Å and the next step promises under 0.03 eV, or once they are under 0.35 eV/Å and two steps have gained under 0.03 eV.", "check_against_measurements": {"summary": "The calculated electron barriers were compared with 84 published values, for cleanly laid metals and a few silicides on 16 semiconductors, and their difference between two semiconductors under one contact was 0.42 eV off (root mean square), or 0.38 eV without two partly finished cases. Diamond, SiC, GaN and ZnO were then set aside, as their barriers had been 0.6 to 1.2 eV off in separate checks of changing the contact, and on the other eleven it was 0.30 eV off, against 0.58 eV for predicting none, with barriers that were 0.16 eV too low on average, and nearly 0.4 eV on ZnS, ZnTe and CdTe. The difference between two contacts on one III–V crystal was worse than predicting none, and so was that between two nitrides or other such compounds on Si or Ge. On Ge, counting a later comparison, six of the seven contacts that were calculated under 0.35 eV measure 0.49 to 0.60. The ordered alloys, InAs, GaSb, AlSb, AlP, BP, BAs, BeTe, CdSe, the polar faces of CdS, compound contacts on any of these but Si and Ge, hole barriers, interface energies and the effect of changing the face are unchecked.", "properties": {"electron barrier": {"bar": "missed, with an error in a change of 0.42 eV, against a bar of 0.40 and 1.50 for predicting no change, once two partly finished cases are counted", "least_change_taken_as_resolved": "0.45 eV"}}, "failed": {"a barrier's change between two contacts on one III–V crystal": "an error in a change of 0.22 eV, against a bar of 0.40 and 0.17 for predicting no change", "a barrier's change between two nitrides or other such compounds on Si or Ge": "an error in a change of 0.36 eV, against a bar of 0.40 and 0.26 for predicting no change"}}, "notes": ["every interface is clean and at 0 K; the search lets the outer 3 to 4 Å of each crystal mix, which for a reactive metal can take up most or all of the contact, as that may be only 11 Å thick", "the search is short and can miss the lowest arrangement, and the barriers have no image lowering or band bending", "the k-mesh is shifted to leave out the zone's centre, so states at a band's very edge aren't sampled; a negative barrier means that the Fermi level lies in the band, and its size is rough", "VASP supplied the band edges' small steps from the k-mesh to the true extrema, and the spin–orbit shift", "the two mixed elements' chemical potentials differ as the energies of formation of CdSe and CdTe do, or as nearly as the contact allows", "Cd₂SeTe is an ordered crystal, which stands for the alloy with equal parts", "a parent compound's calculated gap is 0.2 to 0.4 eV too narrow, so this crystal's is probably narrower than the real alloy's"], "caution": "Some of these results are doubtful; see the notes after them.", "electron_barrier_eV": 0.15, "hole_barrier_eV": 0.95, "hse06_band_gap_eV": 1.1, "interface_energy_J_per_m2": 1.46, "interface_energy_with_no_reservoir_J_per_m2": 2.19, "values_are": "means over the cells", "cells_without_a_result": 0, "barrier_standard_error_eV": 0.12, "barrier_standard_error_is": "from the difference between a cell's two interfaces", "chemical_potentials_against_the_elements_eV": {"Cd": -0.55, "Se": -0.95, "Te": -0.55, "V": -0.7, "Si": -0.35}, "cells": [{"contact_face": "(10-11)", "contact_strains_percent": [4.7, -4.4], "area_angstrom2": 101.3, "formula": "Cd39Se27Si59Te20V36", "electron_barrier_eV": 0.2, "hole_barrier_eV": 0.9, "interface_energy_J_per_m2": 1.41, "rough_electron_barriers_at_the_semiconductors_upper_and_lower_faces_from_the_field_in_its_middle_eV": [-0.08, 0.48], "k_mesh": [4, 4, 1], "largest_force_eV_per_angstrom": 0.087, "relaxation_settled": true, "thickest_mixed_layer_angstrom": 0.0, "contact_atoms": 95, "contact_atoms_over_3.6_angstrom_from_the_semiconductors": 56, "structure_from_the_learned_potential": {"lattice_angstrom": [[-9.0, -4.501, 0.0], [4.5, -9.002, 0.0], [4.813, -1.586, 38.95]], "species": ["Si", "Si", "Si", "Si", "Si", "Si", "Si", "Si", "Si", "Si", "Si", "Si", "V", "V", "Si", "Si", "Si", "V", "V", "V", "V", "V", "V", "V", "Si", "Si", "Si", "Se", "Se", "Se", "Se", "Cd", "Se", "Se", "Cd", "Cd", "Cd", "Te", "Te", "Te", "Te", "Te", "Cd", "Cd", "Cd", "Cd", "Cd", "Se", "Se", "Se", "Se", "Se", "Cd", "Cd", "Cd", "Cd", "Cd", "Te", "Te", "Te", "Te", "Te", "Cd", "Cd", "Cd", "Cd", "Cd", "Se", "Se", "Se", "Se", "Se", "Cd", "Cd", "Cd", "Cd", "Cd", "Te", "Te", "Te", "Te", "Te", "Cd", "Cd", "Cd", "Cd", "Cd", "Se", "Se", "Se", "Se", "Se", "Cd", "Cd", "Cd", "Cd", "Cd", "Te", "Te", "Te", "Te", "Te", "Cd", "Cd", "Cd", "Cd", "Cd", "Se", "Se", "Se", "Se", "Se", "Se", "Si", "Si", "V", "V", "V", "V", "V", "V", "Si", "Si", "V", "Si", "V", "V", "Si", "Si", "Si", "Si", "Si", "Si", "Si", "Si", "Si", "Si", "Si", "Si", "Si", "Si", "Si", "V", "V", "V", "V", "V", "V", "V", "V", "V", "Si", "Si", "Si", "Si", "Si", "Si", "Si", "Si", "Si", "Si", "Si", "Si", "Si", "Si", "Si", "Si", "Si", "Si", "V", "V", "V", "V", "V", "V", "V", "V", "V", "Si", "Si", "Si"], "cartesian_positions_angstrom": [[-5.114, -3.088, -18.151], [-0.659, -4.56, -18.11], [-5.164, -10.569, -18.046], [-7.135, -5.242, -17.566], [-2.626, -6.822, -17.528], [1.168, -10.55, -17.556], [-3.284, -9.133, -17.497], [1.157, -3.043, -17.503], [1.927, -8.258, -17.481], [-3.051, -11.886, -16.987], [-3.126, -4.504, -16.897], [1.355, -5.947, -16.825], [-1.32, -2.936, -16.423], [-1.136, -10.448, -16.429], [-0.426, -8.095, -16.396], [-0.544, -0.711, -16.361], [-5.003, -6.621, -16.331], [-5.831, -8.896, -16.33], [-1.106, -5.832, -15.964], [-5.61, -4.287, -15.969], [3.556, -7.346, -15.831], [-2.881, -8.22, -15.365], [1.437, -9.542, -15.371], [-7.417, -6.463, -15.369], [-3.765, -2.836, -15.287], [0.439, -4.217, -15.236], [-8.022, -4.066, -14.982], [-4.421, -9.937, -14.614], [-2.695, -6.151, -14.129], [-1.133, -9.59, -14.076], [-6.861, -8.285, -13.81], [0.241, -6.813, -13.746], [2.564, -8.199, -13.695], [-6.416, -4.772, -13.582], [-2.042, -2.129, -13.08], [-2.124, -11.229, -11.992], [-2.444, -6.718, -11.347], [0.095, -2.224, -11.245], [-4.649, -11.162, -11.006], [-4.108, -2.366, -10.93], [0.209, -6.718, -10.903], [-5.033, -6.806, -10.806], [-0.017, -0.014, -9.468], [-0.042, -4.254, -9.347], [0.107, -9.106, -9.257], [-4.52, -9.059, -9.172], [-4.544, -4.576, -9.165], [-6.838, -9.002, -7.774], [-6.839, -4.487, -7.8], [-2.187, -9.0, -7.82], [-2.236, -4.511, -7.795], [2.324, -9.005, -7.793], [2.25, -6.751, -6.324], [-6.75, -6.751, -6.324], [-2.25, -11.252, -6.324], [-2.25, -6.751, -6.324], [-2.25, -2.25, -6.324], [-4.5, -11.252, -4.631], [-4.5, -6.751, -4.631], [-4.5, -2.25, -4.631], [0.0, -6.751, -4.631], [0.0, -2.25, -4.631], [-4.5, -9.002, -2.94], [-4.5, -4.501, -2.94], [0.0, -9.002, -2.94], [0.0, -4.501, -2.94], [0.0, 0.0, -2.94], [-6.75, -9.002, -1.47], [-6.75, -4.501, -1.47], [-2.25, -9.002, -1.47], [-2.25, -4.501, -1.47], [2.25, -9.002, -1.47], [2.25, -6.751, 0.0], [-6.75, -6.751, 0.0], [-2.25, -11.252, 0.0], [-2.25, -6.751, 0.0], [-2.25, -2.25, 0.0], [-4.5, -11.252, 1.693], [-4.5, -6.751, 1.693], [-4.5, -2.25, 1.693], [0.0, -6.751, 1.693], [0.0, -2.25, 1.693], [-4.5, -9.002, 3.384], [-4.5, -4.501, 3.384], [0.0, -9.002, 3.384], [0.0, -4.501, 3.384], [0.0, 0.0, 3.384], [-6.75, -9.002, 4.854], [-6.75, -4.501, 4.854], [-2.25, -9.002, 4.854], [-2.25, -4.501, 4.854], [2.25, -9.002, 4.854], [2.25, -6.751, 6.324], [-6.75, -6.751, 6.324], [-2.25, -11.252, 6.324], [-2.25, -6.751, 6.324], [-2.25, -2.25, 6.324], [-4.507, -11.176, 7.995], [-4.52, -6.843, 8.026], [-4.432, -2.155, 8.163], [-0.004, -6.906, 7.986], [-0.03, -2.161, 8.059], [-0.442, -4.584, 9.395], [-4.353, -4.556, 9.612], [-5.051, -8.955, 9.806], [-4.432, -13.379, 9.82], [0.153, -8.883, 10.043], [2.563, -7.515, 11.112], [-6.521, -4.55, 11.132], [-2.174, -5.773, 11.161], [1.318, -3.941, 11.334], [-3.15, -10.186, 11.378], [-1.589, -1.761, 11.725], [-0.601, -9.327, 12.472], [-5.084, -7.761, 12.473], [-5.785, -10.058, 12.504], [-1.124, -4.057, 12.553], [-1.438, -11.636, 12.611], [3.344, -8.618, 13.114], [-1.153, -7.038, 13.143], [-5.651, -5.557, 13.198], [-3.829, -4.004, 13.563], [0.758, -5.592, 13.562], [-2.982, -9.236, 13.623], [-3.779, -11.628, 13.621], [-3.103, -1.724, 13.637], [1.583, -3.248, 13.662], [-8.131, -5.408, 14.07], [0.927, -8.376, 14.09], [-3.542, -6.873, 14.113], [-0.902, -3.05, 14.684], [2.743, -6.863, 14.697], [-1.76, -5.303, 14.701], [-5.489, -9.084, 14.721], [-1.034, -10.605, 14.762], [-6.336, -3.873, 14.774], [-1.551, -0.806, 15.307], [-1.527, -8.293, 15.333], [-6.009, -6.786, 15.37], [1.102, -4.507, 15.775], [-3.42, -2.985, 15.775], [-3.446, -10.498, 15.79], [-4.231, -5.244, 15.858], [-4.255, -12.771, 15.889], [0.266, -6.767, 15.856], [0.549, -2.169, 16.416], [0.525, -9.67, 16.412], [-3.962, -8.168, 16.416], [-1.408, -4.351, 16.937], [-1.433, -11.853, 16.989], [-5.919, -10.371, 16.952], [-2.163, -6.638, 16.987], [-6.669, -5.137, 17.032], [2.334, -8.159, 17.001], [-1.954, -2.045, 17.514], [-1.965, -9.549, 17.528], [-6.45, -8.055, 17.523], [-3.915, -4.216, 18.074], [-3.909, -11.727, 18.091], [0.592, -5.728, 18.065], [-4.666, -6.488, 18.088], [-0.168, -0.495, 18.102], [-0.172, -8.001, 18.094], [0.101, -3.405, 18.628], [0.081, -10.914, 18.67], [-4.415, -9.416, 18.639], [-1.818, -5.603, 19.131], [-6.308, -4.098, 19.186], [2.672, -7.116, 19.159], [-7.085, -6.377, 19.209], [1.898, -9.398, 19.213], [-2.61, -7.883, 19.192], [-2.331, -3.301, 19.729], [-2.354, -10.806, 19.784], [2.152, -4.816, 19.74], [-4.313, -5.473, 20.322], [-4.3, -12.958, 20.323], [0.181, -6.986, 20.313], [-5.031, -7.783, 20.359], [-0.493, -1.769, 20.367], [-0.537, -9.275, 20.416]]}, "structure_relaxed_in_r2scan": {"lattice_angstrom": [[-9.0, -4.501, 0.0], [4.5, -9.002, 0.0], [4.816, -1.584, 38.977]], "species": ["Si", "Si", "Si", "Si", "Si", "Si", "Si", "Si", "Si", "Si", "Si", "Si", "V", "V", "Si", "Si", "Si", "V", "V", "V", "V", "V", "V", "V", "Si", "Si", "Si", "Se", "Se", "Se", "Se", "Cd", "Se", "Se", "Cd", "Cd", "Cd", "Te", "Te", "Te", "Te", "Te", "Cd", "Cd", "Cd", "Cd", "Cd", "Se", "Se", "Se", "Se", "Se", "Cd", "Cd", "Cd", "Cd", "Cd", "Te", "Te", "Te", "Te", "Te", "Cd", "Cd", "Cd", "Cd", "Cd", "Se", "Se", "Se", "Se", "Se", "Cd", "Cd", "Cd", "Cd", "Cd", "Te", "Te", "Te", "Te", "Te", "Cd", "Cd", "Cd", "Cd", "Cd", "Se", "Se", "Se", "Se", "Se", "Cd", "Cd", "Cd", "Cd", "Cd", "Te", "Te", "Te", "Te", "Te", "Cd", "Cd", "Cd", "Cd", "Cd", "Se", "Se", "Se", "Se", "Se", "Se", "Si", "Si", "V", "V", "V", "V", "V", "V", "Si", "Si", "V", "Si", "V", "V", "Si", "Si", "Si", "Si", "Si", "Si", "Si", "Si", "Si", "Si", "Si", "Si", "Si", "Si", "Si", "V", "V", "V", "V", "V", "V", "V", "V", "V", "Si", "Si", "Si", "Si", "Si", "Si", "Si", "Si", "Si", "Si", "Si", "Si", "Si", "Si", "Si", "Si", "Si", "Si", "V", "V", "V", "V", "V", "V", "V", "V", "V", "Si", "Si", "Si"], "cartesian_positions_angstrom": [[-5.112, -3.082, -18.141], [-0.636, -4.553, -18.144], [-5.156, -10.547, -18.091], [-7.113, -5.251, -17.566], [-2.612, -6.812, -17.535], [1.137, -10.54, -17.535], [-3.306, -9.095, -17.533], [1.133, -3.027, -17.514], [1.914, -8.256, -17.473], [-3.033, -11.9, -17.017], [-3.125, -4.504, -16.905], [1.36, -5.947, -16.882], [-1.349, -2.943, -16.435], [-1.171, -10.431, -16.393], [-0.399, -8.071, -16.396], [-0.555, -0.715, -16.364], [-4.904, -6.631, -16.305], [-5.859, -8.895, -16.314], [-1.101, -5.802, -15.981], [-5.622, -4.313, -15.96], [3.562, -7.361, -15.858], [-2.883, -8.194, -15.379], [1.422, -9.494, -15.372], [-7.347, -6.466, -15.357], [-3.778, -2.847, -15.28], [0.499, -4.228, -15.272], [-8.015, -4.076, -15.008], [-4.324, -9.964, -14.698], [-2.664, -6.1, -14.178], [-1.055, -9.551, -14.041], [-6.809, -8.344, -13.826], [0.314, -6.827, -13.777], [2.665, -8.235, -13.681], [-6.443, -4.761, -13.562], [-2.194, -2.108, -12.989], [-2.126, -11.175, -12.007], [-2.439, -6.71, -11.377], [0.058, -2.238, -11.255], [-4.642, -11.155, -10.975], [-4.16, -2.374, -10.827], [0.21, -6.738, -10.894], [-5.028, -6.81, -10.813], [-0.028, -0.03, -9.472], [-0.04, -4.272, -9.348], [0.09, -9.074, -9.205], [-4.519, -9.042, -9.151], [-4.556, -4.634, -9.11], [-6.841, -9.002, -7.768], [-6.857, -4.495, -7.782], [-2.196, -8.996, -7.791], [-2.228, -4.514, -7.782], [2.328, -9.004, -7.779], [2.25, -6.751, -6.324], [-6.75, -6.751, -6.324], [-2.25, -11.252, -6.324], [-2.25, -6.751, -6.324], [-2.25, -2.25, -6.324], [-4.5, -11.252, -4.631], [-4.5, -6.751, -4.631], [-4.5, -2.25, -4.631], [0.0, -6.751, -4.631], [0.0, -2.25, -4.631], [-4.5, -9.002, -2.94], [-4.5, -4.501, -2.94], [0.0, -9.002, -2.94], [0.0, -4.501, -2.94], [0.0, 0.0, -2.94], [-6.75, -9.002, -1.47], [-6.75, -4.501, -1.47], [-2.25, -9.002, -1.47], [-2.25, -4.501, -1.47], [2.25, -9.002, -1.47], [2.25, -6.751, 0.0], [-6.75, -6.751, 0.0], [-2.25, -11.252, 0.0], [-2.25, -6.751, 0.0], [-2.25, -2.25, 0.0], [-4.5, -11.252, 1.693], [-4.5, -6.751, 1.693], [-4.5, -2.25, 1.693], [0.0, -6.751, 1.693], [0.0, -2.25, 1.693], [-4.5, -9.002, 3.384], [-4.5, -4.501, 3.384], [0.0, -9.002, 3.384], [0.0, -4.501, 3.384], [0.0, 0.0, 3.384], [-6.75, -9.002, 4.854], [-6.75, -4.501, 4.854], [-2.25, -9.002, 4.854], [-2.25, -4.501, 4.854], [2.25, -9.002, 4.854], [2.25, -6.751, 6.324], [-6.75, -6.751, 6.324], [-2.25, -11.252, 6.324], [-2.25, -6.751, 6.324], [-2.25, -2.25, 6.324], [-4.496, -11.127, 7.976], [-4.507, -6.854, 8.006], [-4.432, -2.076, 8.136], [-0.011, -6.866, 7.995], [-0.028, -2.166, 8.056], [-0.518, -4.568, 9.449], [-4.416, -4.504, 9.48], [-5.043, -8.923, 9.876], [-4.39, -13.362, 9.782], [0.138, -8.806, 10.078], [2.594, -7.568, 11.068], [-6.476, -4.58, 11.106], [-2.294, -5.736, 11.233], [1.296, -3.966, 11.344], [-3.053, -10.188, 11.356], [-1.597, -1.776, 11.754], [-0.619, -9.346, 12.489], [-5.124, -7.802, 12.483], [-5.825, -10.125, 12.538], [-1.126, -4.063, 12.556], [-1.449, -11.686, 12.626], [3.344, -8.61, 13.115], [-1.179, -7.052, 13.163], [-5.662, -5.583, 13.208], [-3.836, -4.035, 13.599], [0.771, -5.65, 13.542], [-2.972, -9.255, 13.616], [-3.772, -11.66, 13.621], [-3.102, -1.755, 13.644], [1.554, -3.253, 13.672], [-8.114, -5.405, 14.119], [0.921, -8.39, 14.115], [-3.551, -6.914, 14.137], [-0.939, -3.07, 14.721], [2.718, -6.877, 14.713], [-1.765, -5.326, 14.726], [-5.507, -9.095, 14.714], [-1.065, -10.616, 14.766], [-6.321, -3.894, 14.786], [-1.549, -0.83, 15.329], [-1.536, -8.322, 15.366], [-6.019, -6.826, 15.399], [1.098, -4.519, 15.772], [-3.417, -3.005, 15.795], [-3.44, -10.506, 15.79], [-4.248, -5.262, 15.864], [-4.269, -12.779, 15.904], [0.248, -6.774, 15.865], [0.531, -2.179, 16.451], [0.509, -9.685, 16.422], [-3.984, -8.178, 16.435], [-1.411, -4.349, 16.955], [-1.43, -11.854, 16.994], [-5.911, -10.373, 16.96], [-2.158, -6.653, 17.009], [-6.668, -5.153, 17.04], [2.342, -8.171, 17.01], [-1.962, -2.045, 17.528], [-1.972, -9.549, 17.534], [-6.464, -8.064, 17.548], [-3.931, -4.22, 18.104], [-3.919, -11.722, 18.106], [0.584, -5.727, 18.091], [-4.685, -6.491, 18.106], [-0.177, -0.495, 18.119], [-0.184, -7.997, 18.099], [0.092, -3.402, 18.662], [0.075, -10.908, 18.686], [-4.419, -9.411, 18.653], [-1.796, -5.604, 19.16], [-6.299, -4.101, 19.199], [2.689, -7.116, 19.171], [-7.093, -6.38, 19.24], [1.893, -9.4, 19.238], [-2.6, -7.89, 19.231], [-2.348, -3.29, 19.739], [-2.359, -10.792, 19.791], [2.154, -4.804, 19.787], [-4.316, -5.46, 20.356], [-4.29, -12.954, 20.338], [0.191, -6.972, 20.324], [-5.012, -7.78, 20.386], [-0.507, -1.771, 20.411], [-0.528, -9.266, 20.439]]}}, {"contact_face": "(10-11)", "contact_strains_percent": [4.7, -4.4], "area_angstrom2": 101.3, "formula": "Cd40Se26Si60Te21V36", "electron_barrier_eV": 0.12, "hole_barrier_eV": 0.98, "interface_energy_J_per_m2": 1.43, "rough_electron_barriers_at_the_semiconductors_upper_and_lower_faces_from_the_field_in_its_middle_eV": [-0.08, 0.31], "k_mesh": [4, 4, 1], "largest_force_eV_per_angstrom": 0.047, "relaxation_settled": true, "thickest_mixed_layer_angstrom": 0.0, "contact_atoms": 96, "contact_atoms_over_3.6_angstrom_from_the_semiconductors": 62, "structure_from_the_learned_potential": {"lattice_angstrom": [[-9.0, 4.501, 0.0], [-4.5, -9.002, 0.0], [-0.284, 0.807, 39.275]], "species": ["Si", "Si", "Si", "Si", "Si", "Si", "Si", "Si", "Si", "Si", "Si", "Si", "Si", "V", "Si", "V", "V", "Si", "V", "V", "V", "V", "V", "Si", "V", "Si", "Si", "Se", "Se", "Se", "Se", "Se", "Te", "Cd", "Cd", "Cd", "Cd", "Cd", "Te", "Te", "Te", "Te", "Te", "Cd", "Cd", "Cd", "Cd", "Cd", "Se", "Se", "Se", "Se", "Se", "Cd", "Cd", "Cd", "Cd", "Cd", "Te", "Te", "Te", "Te", "Te", "Cd", "Cd", "Cd", "Cd", "Cd", "Se", "Se", "Se", "Se", "Se", "Cd", "Cd", "Cd", "Cd", "Cd", "Te", "Te", "Te", "Te", "Te", "Cd", "Cd", "Cd", "Cd", "Cd", "Se", "Se", "Se", "Se", "Se", "Cd", "Cd", "Cd", "Cd", "Cd", "Te", "Te", "Te", "Te", "Te", "Cd", "Cd", "Cd", "Cd", "Cd", "Se", "Se", "Se", "Se", "Se", "Se", "Si", "Si", "V", "Si", "V", "V", "V", "V", "V", "Si", "Si", "Si", "V", "V", "V", "Si", "Si", "Si", "Si", "Si", "Si", "Si", "Si", "Si", "Si", "Si", "Si", "Si", "Si", "Si", "V", "V", "V", "V", "V", "V", "V", "V", "V", "Si", "Si", "Si", "Si", "Si", "Si", "Si", "Si", "Si", "Si", "Si", "Si", "Si", "Si", "Si", "Si", "Si", "Si", "V", "V", "V", "V", "V", "V", "V", "V", "V", "Si", "Si", "Si"], "cartesian_positions_angstrom": [[-11.06, -5.666, -18.415], [-2.047, -2.676, -18.387], [-6.525, -4.184, -18.39], [-10.786, -2.744, -17.829], [-1.814, 0.291, -17.799], [-6.333, -1.212, -17.806], [-2.563, -4.988, -17.805], [-7.12, -6.453, -17.781], [-7.108, 1.056, -17.791], [-4.532, -2.752, -17.183], [-9.034, 3.235, -17.142], [-8.991, -4.253, -17.129], [-4.352, 0.017, -16.678], [-5.103, 2.407, -16.706], [-8.823, -1.507, -16.655], [-9.579, 0.876, -16.662], [-5.026, -5.1, -16.645], [-4.352, -7.422, -16.583], [-11.47, -4.405, -16.253], [-2.45, -1.405, -16.23], [-6.926, -2.93, -16.232], [-7.008, -7.513, -15.647], [-11.169, -1.545, -15.648], [-2.91, -3.626, -15.627], [-6.838, 0.066, -15.622], [-7.447, 2.384, -15.484], [-7.285, -5.164, -15.422], [-4.892, 1.401, -14.5], [-9.266, -0.102, -14.411], [-6.052, -1.818, -14.291], [-4.027, -5.044, -14.204], [-10.804, -3.519, -14.101], [-1.282, -0.258, -14.105], [-8.169, -3.347, -13.547], [-3.365, -2.069, -13.272], [-6.896, -6.543, -12.902], [-7.056, 2.29, -12.745], [-11.42, -2.412, -11.694], [-9.302, 2.196, -11.108], [-4.632, 2.343, -11.063], [-8.794, -2.268, -10.957], [-4.819, -2.258, -10.933], [-4.931, -6.726, -10.765], [-4.448, 0.021, -9.388], [-9.064, 4.314, -9.289], [-8.859, 0.136, -9.3], [-8.984, -4.523, -9.224], [-4.421, -4.378, -9.203], [-11.293, -4.498, -7.834], [-11.159, -0.016, -7.816], [-6.738, -4.496, -7.768], [-6.68, 0.014, -7.802], [-2.29, -0.005, -7.79], [-6.75, 2.25, -6.324], [-11.251, -2.25, -6.324], [-6.75, -6.751, -6.324], [-6.75, -2.25, -6.324], [-2.25, -2.25, -6.324], [-4.5, 2.25, -4.631], [-9.0, -2.25, -4.631], [-4.5, -6.751, -4.631], [-4.5, -2.25, -4.631], [-9.0, 2.25, -4.631], [-9.0, -4.501, -2.94], [-9.0, 0.0, -2.94], [-4.5, -4.501, -2.94], [-4.5, 0.0, -2.94], [0.0, 0.0, -2.94], [-11.251, -4.501, -1.47], [-11.251, 0.0, -1.47], [-6.75, -4.501, -1.47], [-6.75, 0.0, -1.47], [-2.25, 0.0, -1.47], [-6.75, 2.25, 0.0], [-11.251, -2.25, 0.0], [-6.75, -6.751, 0.0], [-6.75, -2.25, 0.0], [-2.25, -2.25, 0.0], [-4.5, 2.25, 1.693], [-9.0, -2.25, 1.693], [-4.5, -6.751, 1.693], [-4.5, -2.25, 1.693], [-9.0, 2.25, 1.693], [-9.0, -4.501, 3.384], [-9.0, 0.0, 3.384], [-4.5, -4.501, 3.384], [-4.5, 0.0, 3.384], [0.0, 0.0, 3.384], [-11.251, -4.501, 4.854], [-11.251, 0.0, 4.854], [-6.75, -4.501, 4.854], [-6.75, 0.0, 4.854], [-2.25, 0.0, 4.854], [-6.75, 2.25, 6.324], [-11.251, -2.25, 6.324], [-6.75, -6.751, 6.324], [-6.75, -2.25, 6.324], [-2.25, -2.25, 6.324], [-4.52, 2.175, 8.023], [-9.0, -2.138, 7.998], [-4.527, -6.593, 8.004], [-4.491, -2.4, 8.006], [-8.941, 2.112, 8.164], [-9.369, -4.448, 9.463], [-13.295, -4.432, 9.533], [-4.303, -0.136, 9.658], [-4.822, -4.492, 9.95], [-8.658, -0.273, 10.069], [-11.341, -3.097, 10.976], [-2.057, 0.143, 11.064], [-6.259, -1.316, 11.179], [-2.196, -3.556, 11.225], [-6.55, 2.362, 11.241], [-7.49, -4.816, 11.279], [-4.679, -5.384, 12.511], [-9.281, 0.615, 12.594], [-5.888, -3.309, 12.586], [-4.796, 1.992, 12.64], [-10.236, -4.649, 12.635], [-1.384, -1.645, 12.667], [-7.606, -0.982, 13.187], [-12.09, -2.527, 13.21], [-3.088, 0.472, 13.262], [-12.789, -4.798, 13.595], [-3.76, -1.822, 13.616], [-8.293, -3.262, 13.609], [-7.432, -5.593, 13.643], [-7.393, 1.941, 13.646], [-2.86, -4.079, 13.667], [-5.544, -7.157, 14.077], [-10.043, -1.172, 14.103], [-5.592, 0.324, 14.16], [-5.363, -4.247, 14.754], [-9.864, 1.802, 14.798], [-9.854, -5.712, 14.786], [-6.106, -1.976, 14.777], [-10.584, -3.444, 14.814], [-1.58, -0.423, 14.851], [-3.527, -5.725, 15.365], [-8.036, 0.283, 15.359], [-8.025, -7.226, 15.386], [-7.842, 3.174, 15.822], [-7.844, -4.336, 15.815], [-3.354, -2.844, 15.829], [-8.554, -2.028, 15.906], [-4.063, -0.54, 15.901], [-4.056, -8.028, 15.908], [-6.02, 1.624, 16.452], [-6.012, -5.879, 16.45], [-10.515, 0.128, 16.455], [-10.265, -4.455, 17.02], [-5.764, -2.959, 17.001], [-1.262, -1.455, 17.034], [-11.046, -2.17, 17.054], [-6.549, -0.675, 17.046], [-2.039, 0.834, 17.074], [-8.447, -5.974, 17.567], [-3.95, -4.479, 17.567], [-8.45, 1.521, 17.562], [-8.191, -3.067, 18.112], [-3.694, -1.565, 18.119], [-12.699, -4.561, 18.122], [-8.952, -0.792, 18.132], [-4.456, 0.71, 18.133], [-4.453, -6.788, 18.148], [-6.408, 2.882, 18.688], [-6.396, -4.616, 18.693], [-1.901, -3.117, 18.702], [-10.692, -3.21, 19.198], [-6.198, -1.72, 19.2], [-1.706, -0.212, 19.219], [-6.942, 0.576, 19.246], [-6.944, -6.917, 19.255], [-11.435, -0.92, 19.241], [-8.895, -4.732, 19.803], [-4.392, -3.239, 19.806], [-8.902, 2.77, 19.803], [-8.616, -1.844, 20.33], [-4.128, -0.333, 20.339], [-4.14, -7.824, 20.37], [-9.424, 0.434, 20.436], [-4.952, 1.94, 20.424], [-4.94, -5.556, 20.461]]}, "structure_relaxed_in_r2scan": {"lattice_angstrom": [[-9.0, 4.501, 0.0], [-4.5, -9.002, 0.0], [-0.266, 0.802, 39.292]], "species": ["Si", "Si", "Si", "Si", "Si", "Si", "Si", "Si", "Si", "Si", "Si", "Si", "Si", "V", "Si", "V", "V", "Si", "V", "V", "V", "V", "V", "Si", "V", "Si", "Si", "Se", "Se", "Se", "Se", "Se", "Te", "Cd", "Cd", "Cd", "Cd", "Cd", "Te", "Te", "Te", "Te", "Te", "Cd", "Cd", "Cd", "Cd", "Cd", "Se", "Se", "Se", "Se", "Se", "Cd", "Cd", "Cd", "Cd", "Cd", "Te", "Te", "Te", "Te", "Te", "Cd", "Cd", "Cd", "Cd", "Cd", "Se", "Se", "Se", "Se", "Se", "Cd", "Cd", "Cd", "Cd", "Cd", "Te", "Te", "Te", "Te", "Te", "Cd", "Cd", "Cd", "Cd", "Cd", "Se", "Se", "Se", "Se", "Se", "Cd", "Cd", "Cd", "Cd", "Cd", "Te", "Te", "Te", "Te", "Te", "Cd", "Cd", "Cd", "Cd", "Cd", "Se", "Se", "Se", "Se", "Se", "Se", "Si", "Si", "V", "Si", "V", "V", "V", "V", "V", "Si", "Si", "Si", "V", "V", "V", "Si", "Si", "Si", "Si", "Si", "Si", "Si", "Si", "Si", "Si", "Si", "Si", "Si", "Si", "Si", "V", "V", "V", "V", "V", "V", "V", "V", "V", "Si", "Si", "Si", "Si", "Si", "Si", "Si", "Si", "Si", "Si", "Si", "Si", "Si", "Si", "Si", "Si", "Si", "Si", "V", "V", "V", "V", "V", "V", "V", "V", "V", "Si", "Si", "Si"], "cartesian_positions_angstrom": [[-11.05, -5.693, -18.411], [-2.058, -2.703, -18.399], [-6.54, -4.217, -18.414], [-10.793, -2.744, -17.809], [-1.816, 0.282, -17.8], [-6.35, -1.224, -17.791], [-2.563, -4.995, -17.785], [-7.117, -6.461, -17.768], [-7.107, 1.054, -17.758], [-4.552, -2.755, -17.191], [-9.034, 3.21, -17.161], [-9.008, -4.273, -17.156], [-4.38, -0.028, -16.65], [-5.074, 2.384, -16.674], [-8.859, -1.57, -16.615], [-9.588, 0.866, -16.642], [-5.022, -5.096, -16.638], [-4.393, -7.456, -16.573], [-11.47, -4.393, -16.238], [-2.45, -1.389, -16.205], [-6.949, -2.956, -16.246], [-7.027, -7.564, -15.651], [-11.182, -1.576, -15.632], [-2.915, -3.647, -15.648], [-6.871, 0.025, -15.592], [-7.404, 2.385, -15.493], [-7.29, -5.208, -15.422], [-4.978, 1.384, -14.443], [-9.265, -0.144, -14.408], [-6.02, -1.858, -14.325], [-4.046, -5.004, -14.192], [-10.917, -3.564, -14.037], [-1.197, -0.271, -14.15], [-8.246, -3.294, -13.619], [-3.336, -2.063, -13.304], [-6.954, -6.601, -12.922], [-7.033, 2.297, -12.664], [-11.408, -2.313, -11.684], [-9.329, 2.21, -11.086], [-4.621, 2.355, -10.982], [-8.78, -2.237, -10.961], [-4.785, -2.223, -10.932], [-4.932, -6.714, -10.769], [-4.424, 0.018, -9.341], [-9.046, 4.35, -9.286], [-8.855, 0.158, -9.269], [-8.976, -4.471, -9.2], [-4.418, -4.363, -9.205], [-11.285, -4.495, -7.818], [-11.154, -0.014, -7.805], [-6.727, -4.488, -7.753], [-6.673, 0.015, -7.782], [-2.26, -0.004, -7.765], [-6.75, 2.25, -6.324], [-11.251, -2.25, -6.324], [-6.75, -6.751, -6.324], [-6.75, -2.25, -6.324], [-2.25, -2.25, -6.324], [-4.5, 2.25, -4.631], [-9.0, -2.25, -4.631], [-4.5, -6.751, -4.631], [-4.5, -2.25, -4.631], [-9.0, 2.25, -4.631], [-9.0, -4.501, -2.94], [-9.0, 0.0, -2.94], [-4.5, -4.501, -2.94], [-4.5, 0.0, -2.94], [0.0, 0.0, -2.94], [-11.251, -4.501, -1.47], [-11.251, 0.0, -1.47], [-6.75, -4.501, -1.47], [-6.75, 0.0, -1.47], [-2.25, 0.0, -1.47], [-6.75, 2.25, 0.0], [-11.251, -2.25, 0.0], [-6.75, -6.751, 0.0], [-6.75, -2.25, 0.0], [-2.25, -2.25, 0.0], [-4.5, 2.25, 1.693], [-9.0, -2.25, 1.693], [-4.5, -6.751, 1.693], [-4.5, -2.25, 1.693], [-9.0, 2.25, 1.693], [-9.0, -4.501, 3.384], [-9.0, 0.0, 3.384], [-4.5, -4.501, 3.384], [-4.5, 0.0, 3.384], [0.0, 0.0, 3.384], [-11.251, -4.501, 4.854], [-11.251, 0.0, 4.854], [-6.75, -4.501, 4.854], [-6.75, 0.0, 4.854], [-2.25, 0.0, 4.854], [-6.75, 2.25, 6.324], [-11.251, -2.25, 6.324], [-6.75, -6.751, 6.324], [-6.75, -2.25, 6.324], [-2.25, -2.25, 6.324], [-4.518, 2.204, 8.0], [-9.004, -2.146, 7.996], [-4.535, -6.607, 7.99], [-4.492, -2.409, 8.0], [-8.941, 2.088, 8.149], [-9.461, -4.445, 9.493], [-13.338, -4.469, 9.503], [-4.336, -0.114, 9.616], [-4.881, -4.514, 9.958], [-8.705, -0.308, 10.125], [-11.436, -3.127, 10.959], [-2.093, 0.145, 11.033], [-6.279, -1.313, 11.172], [-2.137, -3.59, 11.235], [-6.486, 2.333, 11.25], [-7.55, -4.811, 11.266], [-4.663, -5.349, 12.531], [-9.272, 0.653, 12.682], [-5.919, -3.3, 12.615], [-4.732, 2.013, 12.649], [-10.234, -4.624, 12.632], [-1.401, -1.614, 12.672], [-7.595, -0.997, 13.184], [-12.091, -2.531, 13.223], [-3.051, 0.444, 13.26], [-12.816, -4.793, 13.614], [-3.828, -1.814, 13.611], [-8.321, -3.244, 13.616], [-7.382, -5.558, 13.646], [-7.335, 1.967, 13.659], [-2.807, -4.047, 13.684], [-5.531, -7.152, 14.1], [-10.054, -1.185, 14.126], [-5.575, 0.328, 14.155], [-5.338, -4.221, 14.774], [-9.842, 1.831, 14.831], [-9.828, -5.695, 14.782], [-6.105, -1.965, 14.795], [-10.588, -3.449, 14.807], [-1.546, -0.403, 14.861], [-3.54, -5.703, 15.381], [-8.046, 0.302, 15.374], [-8.031, -7.21, 15.392], [-7.836, 3.183, 15.828], [-7.843, -4.332, 15.815], [-3.352, -2.827, 15.831], [-8.554, -2.013, 15.911], [-4.054, -0.522, 15.919], [-4.046, -8.019, 15.921], [-6.006, 1.631, 16.452], [-5.992, -5.868, 16.462], [-10.502, 0.134, 16.461], [-10.262, -4.459, 17.02], [-5.764, -2.961, 17.013], [-1.255, -1.458, 17.044], [-11.062, -2.172, 17.064], [-6.564, -0.673, 17.063], [-2.056, 0.834, 17.084], [-8.437, -5.967, 17.571], [-3.937, -4.474, 17.574], [-8.436, 1.526, 17.574], [-8.173, -3.068, 18.131], [-3.676, -1.565, 18.146], [-12.679, -4.562, 18.153], [-8.944, -0.788, 18.149], [-4.436, 0.714, 18.142], [-4.438, -6.786, 18.162], [-6.395, 2.876, 18.704], [-6.384, -4.625, 18.707], [-1.89, -3.126, 18.723], [-10.691, -3.226, 19.219], [-6.2, -1.731, 19.222], [-1.707, -0.226, 19.237], [-6.95, 0.574, 19.282], [-6.951, -6.92, 19.282], [-11.437, -0.926, 19.273], [-8.87, -4.742, 19.812], [-4.374, -3.251, 19.832], [-8.876, 2.749, 19.817], [-8.596, -1.855, 20.356], [-4.111, -0.344, 20.362], [-4.107, -7.838, 20.402], [-9.434, 0.418, 20.478], [-4.951, 1.926, 20.458], [-4.945, -5.577, 20.484]]}}, {"contact_face": "(10-10)", "contact_strains_percent": [0.6, -6.3], "area_angstrom2": 81.0, "formula": "Cd32Se21Si54Te18V34", "electron_barrier_eV": 0.13, "hole_barrier_eV": 0.97, "interface_energy_J_per_m2": 1.54, "rough_electron_barriers_at_the_semiconductors_upper_and_lower_faces_from_the_field_in_its_middle_eV": [0.01, 0.24], "k_mesh": [4, 2, 1], "largest_force_eV_per_angstrom": 0.048, "relaxation_settled": true, "thickest_mixed_layer_angstrom": 0.0, "contact_atoms": 88, "contact_atoms_over_3.6_angstrom_from_the_semiconductors": 57, "structure_from_the_learned_potential": {"lattice_angstrom": [[-4.5, 4.501, 0.0], [-9.0, -9.002, 0.0], [-3.677, -4.283, 40.889]], "species": ["Si", "Si", "Si", "Si", "Si", "Si", "Si", "Si", "Si", "V", "V", "V", "Si", "Si", "Si", "Si", "Si", "Si", "Si", "Si", "Si", "V", "V", "V", "V", "V", "V", "V", "Se", "Se", "Se", "Te", "Se", "Cd", "Cd", "Cd", "Cd", "Te", "Te", "Te", "Te", "Cd", "Cd", "Cd", "Cd", "Se", "Se", "Se", "Se", "Cd", "Cd", "Cd", "Cd", "Te", "Te", "Te", "Te", "Cd", "Cd", "Cd", "Cd", "Se", "Se", "Se", "Se", "Cd", "Cd", "Cd", "Cd", "Te", "Te", "Te", "Te", "Cd", "Cd", "Cd", "Cd", "Se", "Se", "Se", "Se", "Cd", "Cd", "Cd", "Cd", "Te", "Te", "Te", "Te", "Cd", "Cd", "Cd", "Cd", "Se", "Se", "Se", "Se", "Se", "Te", "V", "V", "V", "V", "V", "V", "Si", "Si", "Si", "Si", "Si", "Si", "Si", "Si", "Si", "V", "V", "V", "Si", "Si", "Si", "Si", "Si", "Si", "Si", "Si", "Si", "V", "V", "V", "V", "V", "V", "Si", "Si", "Si", "Si", "Si", "Si", "Si", "Si", "Si", "V", "V", "V", "Si", "Si", "Si", "Si", "Si", "Si", "Si", "Si", "Si", "V", "V", "V", "V", "V", "V"], "cartesian_positions_angstrom": [[-6.734, -0.069, -19.166], [-3.724, 2.924, -19.131], [-9.751, -3.056, -19.118], [-7.498, -3.813, -18.547], [-7.489, -6.773, -18.538], [-10.503, -6.842, -18.516], [-1.452, -0.804, -18.489], [-4.453, -3.771, -18.491], [-4.502, -0.865, -18.466], [-5.223, 1.427, -17.887], [-8.257, -1.57, -17.881], [-11.248, -4.559, -17.877], [-9.02, -5.242, -17.306], [-5.993, -5.301, -17.265], [-8.958, -8.318, -17.213], [-2.963, 0.641, -17.162], [-6.021, -2.329, -17.152], [-2.944, -2.32, -17.115], [-6.729, -0.066, -16.669], [-3.765, 2.785, -16.548], [-9.779, -2.999, -16.505], [-7.468, -3.908, -15.959], [-10.346, -6.831, -15.913], [-4.553, -3.789, -15.888], [-1.458, -0.693, -15.86], [-7.653, -6.587, -15.85], [-4.47, -0.947, -15.839], [-11.511, -4.568, -15.398], [-9.3, -4.891, -14.425], [-6.061, -5.163, -14.31], [-8.982, -8.224, -14.247], [-6.913, 0.072, -14.088], [-3.014, -0.425, -13.932], [-5.573, -2.432, -13.57], [-2.875, 2.302, -13.428], [-6.749, 2.234, -12.09], [-6.734, -6.476, -11.855], [-8.673, -2.319, -11.06], [-9.304, -6.653, -11.024], [-4.282, 2.337, -10.947], [-4.742, -2.364, -10.879], [-4.498, 0.007, -9.308], [-9.026, -4.454, -9.261], [-8.988, -8.827, -9.283], [-8.998, -0.209, -9.241], [-11.274, -4.482, -7.794], [-6.755, -4.523, -7.797], [-6.731, 0.01, -7.814], [-2.257, -0.008, -7.831], [-2.25, 2.25, -6.324], [-11.251, -2.25, -6.324], [-6.75, -2.25, -6.324], [-6.75, 2.25, -6.324], [-9.0, -6.751, -4.631], [-9.0, -2.25, -4.631], [-4.5, -2.25, -4.631], [-4.5, 2.25, -4.631], [-9.0, -4.501, -2.94], [-4.5, -4.501, -2.94], [-4.5, 0.0, -2.94], [0.0, 0.0, -2.94], [-11.251, -4.501, -1.47], [-6.75, -4.501, -1.47], [-6.75, 0.0, -1.47], [-2.25, 0.0, -1.47], [-2.25, 2.25, 0.0], [-11.251, -2.25, 0.0], [-6.75, -2.25, 0.0], [-6.75, 2.25, 0.0], [-9.0, -6.751, 1.693], [-9.0, -2.25, 1.693], [-4.5, -2.25, 1.693], [-4.5, 2.25, 1.693], [-9.0, -4.501, 3.384], [-4.5, -4.501, 3.384], [-4.5, 0.0, 3.384], [0.0, 0.0, 3.384], [-11.251, -4.501, 4.854], [-6.75, -4.501, 4.854], [-6.75, 0.0, 4.854], [-2.25, 0.0, 4.854], [-2.25, 2.25, 6.324], [-11.251, -2.25, 6.324], [-6.75, -2.25, 6.324], [-6.75, 2.25, 6.324], [-9.008, -6.766, 8.004], [-9.023, -2.253, 7.976], [-4.496, -2.028, 8.046], [-4.469, 2.18, 8.161], [-4.98, -4.373, 9.469], [-9.301, -4.496, 9.638], [-13.373, -4.502, 9.712], [-4.44, 0.176, 10.231], [-7.148, -5.021, 11.158], [-1.815, 0.881, 11.437], [-11.209, -4.28, 11.467], [-5.085, -2.273, 11.651], [-6.334, 2.021, 11.703], [-8.554, -1.631, 11.754], [-3.412, -0.746, 13.068], [-6.616, -6.551, 13.077], [-9.728, -6.637, 13.144], [-6.653, -3.53, 13.141], [-0.783, -0.61, 13.175], [-3.676, -3.554, 13.203], [-4.432, 1.543, 13.721], [-10.419, -4.343, 13.879], [-7.365, -1.316, 14.016], [-8.163, -8.09, 14.344], [-8.17, -5.103, 14.353], [-5.167, -5.083, 14.447], [-5.122, -2.082, 14.473], [-2.182, 0.902, 14.489], [-2.097, -2.158, 14.537], [-11.918, -5.849, 15.115], [-8.896, -2.854, 15.177], [-5.888, 0.131, 15.213], [-9.628, -6.579, 15.728], [-6.688, -6.612, 15.732], [-6.639, -3.588, 15.764], [-0.662, -0.598, 15.768], [-3.619, -0.605, 15.784], [-3.681, -3.631, 15.792], [-4.395, 1.649, 16.358], [-10.416, -4.35, 16.395], [-7.413, -1.356, 16.473], [-5.136, -2.12, 17.122], [-8.142, -5.114, 17.089], [-2.134, 0.894, 17.095], [-5.19, -5.085, 17.112], [-8.173, -8.079, 17.086], [-2.162, -2.096, 17.118], [-5.894, 0.15, 17.809], [-8.917, -2.854, 17.805], [-11.909, -5.848, 17.782], [-3.64, -3.59, 18.439], [-6.648, -6.585, 18.424], [-0.633, -0.58, 18.417], [-6.679, -3.617, 18.438], [-9.669, -6.61, 18.415], [-3.666, -0.613, 18.43], [-7.409, -1.354, 19.086], [-10.408, -4.351, 19.073], [-4.406, 1.654, 19.07], [-5.174, -5.116, 19.73], [-8.166, -8.108, 19.719], [-2.167, -2.111, 19.721], [-5.142, -2.093, 19.728], [-8.146, -5.09, 19.728], [-2.14, 0.92, 19.708], [-8.907, -2.85, 20.353], [-11.911, -5.854, 20.34], [-5.907, 0.151, 20.339], [-6.65, -3.629, 21.069], [-9.646, -6.613, 21.043], [-3.654, -0.601, 21.025], [-6.669, -6.579, 21.06], [-0.661, -0.577, 21.034], [-3.663, -3.593, 21.051]]}, "structure_relaxed_in_r2scan": {"lattice_angstrom": [[-4.5, 4.501, 0.0], [-9.0, -9.002, 0.0], [-3.687, -4.255, 40.968]], "species": ["Si", "Si", "Si", "Si", "Si", "Si", "Si", "Si", "Si", "V", "V", "V", "Si", "Si", "Si", "Si", "Si", "Si", "Si", "Si", "Si", "V", "V", "V", "V", "V", "V", "V", "Se", "Se", "Se", "Te", "Se", "Cd", "Cd", "Cd", "Cd", "Te", "Te", "Te", "Te", "Cd", "Cd", "Cd", "Cd", "Se", "Se", "Se", "Se", "Cd", "Cd", "Cd", "Cd", "Te", "Te", "Te", "Te", "Cd", "Cd", "Cd", "Cd", "Se", "Se", "Se", "Se", "Cd", "Cd", "Cd", "Cd", "Te", "Te", "Te", "Te", "Cd", "Cd", "Cd", "Cd", "Se", "Se", "Se", "Se", "Cd", "Cd", "Cd", "Cd", "Te", "Te", "Te", "Te", "Cd", "Cd", "Cd", "Cd", "Se", "Se", "Se", "Se", "Se", "Te", "V", "V", "V", "V", "V", "V", "Si", "Si", "Si", "Si", "Si", "Si", "Si", "Si", "Si", "V", "V", "V", "Si", "Si", "Si", "Si", "Si", "Si", "Si", "Si", "Si", "V", "V", "V", "V", "V", "V", "Si", "Si", "Si", "Si", "Si", "Si", "Si", "Si", "Si", "V", "V", "V", "Si", "Si", "Si", "Si", "Si", "Si", "Si", "Si", "Si", "V", "V", "V", "V", "V", "V"], "cartesian_positions_angstrom": [[-6.725, -0.093, -19.173], [-3.724, 2.915, -19.156], [-9.736, -3.076, -19.147], [-7.457, -3.822, -18.582], [-7.499, -6.795, -18.582], [-10.484, -6.846, -18.561], [-1.461, -0.825, -18.506], [-4.458, -3.775, -18.505], [-4.473, -0.892, -18.492], [-5.21, 1.386, -17.894], [-8.25, -1.583, -17.892], [-11.241, -4.573, -17.898], [-8.994, -5.233, -17.377], [-5.996, -5.352, -17.306], [-8.988, -8.325, -17.256], [-2.922, 0.669, -17.192], [-5.991, -2.33, -17.145], [-2.954, -2.339, -17.105], [-6.738, -0.082, -16.64], [-3.771, 2.774, -16.58], [-9.782, -3.06, -16.512], [-7.427, -3.935, -16.003], [-10.336, -6.764, -15.955], [-4.567, -3.866, -15.92], [-1.476, -0.697, -15.85], [-7.666, -6.61, -15.904], [-4.446, -0.88, -15.87], [-11.633, -4.53, -15.418], [-9.368, -4.743, -14.458], [-6.095, -5.218, -14.301], [-9.062, -8.159, -14.204], [-6.965, 0.012, -14.035], [-3.017, -0.472, -13.909], [-5.433, -2.428, -13.614], [-2.899, 2.314, -13.47], [-6.733, 2.183, -12.055], [-6.746, -6.399, -11.838], [-8.689, -2.303, -11.018], [-9.304, -6.633, -10.963], [-4.263, 2.334, -10.923], [-4.738, -2.362, -10.847], [-4.488, 0.012, -9.287], [-9.031, -4.435, -9.221], [-8.989, -8.826, -9.262], [-8.992, -0.201, -9.209], [-11.28, -4.482, -7.761], [-6.749, -4.516, -7.767], [-6.722, 0.011, -7.79], [-2.252, -0.01, -7.804], [-2.25, 2.25, -6.324], [-11.251, -2.25, -6.324], [-6.75, -2.25, -6.324], [-6.75, 2.25, -6.324], [-9.0, -6.751, -4.631], [-9.0, -2.25, -4.631], [-4.5, -2.25, -4.631], [-4.5, 2.25, -4.631], [-9.0, -4.501, -2.94], [-4.5, -4.501, -2.94], [-4.5, 0.0, -2.94], [0.0, 0.0, -2.94], [-11.251, -4.501, -1.47], [-6.75, -4.501, -1.47], [-6.75, 0.0, -1.47], [-2.25, 0.0, -1.47], [-2.25, 2.25, 0.0], [-11.251, -2.25, 0.0], [-6.75, -2.25, 0.0], [-6.75, 2.25, 0.0], [-9.0, -6.751, 1.693], [-9.0, -2.25, 1.693], [-4.5, -2.25, 1.693], [-4.5, 2.25, 1.693], [-9.0, -4.501, 3.384], [-4.5, -4.501, 3.384], [-4.5, 0.0, 3.384], [0.0, 0.0, 3.384], [-11.251, -4.501, 4.854], [-6.75, -4.501, 4.854], [-6.75, 0.0, 4.854], [-2.25, 0.0, 4.854], [-2.25, 2.25, 6.324], [-11.251, -2.25, 6.324], [-6.75, -2.25, 6.324], [-6.75, 2.25, 6.324], [-8.999, -6.814, 7.998], [-9.015, -2.236, 7.96], [-4.487, -2.061, 8.006], [-4.477, 2.145, 8.135], [-4.943, -4.361, 9.534], [-9.259, -4.507, 9.603], [-13.378, -4.568, 9.738], [-4.385, 0.084, 10.175], [-7.113, -5.032, 11.12], [-1.832, 0.86, 11.399], [-11.161, -4.48, 11.465], [-5.107, -2.268, 11.602], [-6.312, 2.051, 11.677], [-8.552, -1.745, 11.76], [-3.414, -0.814, 13.08], [-6.621, -6.486, 13.096], [-9.847, -6.588, 13.157], [-6.667, -3.558, 13.163], [-0.788, -0.542, 13.187], [-3.673, -3.481, 13.238], [-4.446, 1.588, 13.763], [-10.436, -4.272, 13.904], [-7.362, -1.282, 13.986], [-8.19, -8.036, 14.346], [-8.222, -5.102, 14.37], [-5.159, -5.055, 14.442], [-5.157, -2.06, 14.484], [-2.219, 0.892, 14.519], [-2.088, -2.119, 14.578], [-11.906, -5.848, 15.106], [-8.902, -2.829, 15.16], [-5.906, 0.162, 15.23], [-9.634, -6.571, 15.762], [-6.711, -6.576, 15.737], [-6.638, -3.591, 15.774], [-0.659, -0.566, 15.792], [-3.633, -0.601, 15.807], [-3.704, -3.605, 15.804], [-4.392, 1.665, 16.381], [-10.427, -4.326, 16.404], [-7.419, -1.341, 16.48], [-5.158, -2.098, 17.148], [-8.164, -5.079, 17.106], [-2.148, 0.914, 17.124], [-5.19, -5.087, 17.13], [-8.174, -8.073, 17.105], [-2.157, -2.086, 17.136], [-5.904, 0.164, 17.85], [-8.924, -2.842, 17.849], [-11.908, -5.834, 17.828], [-3.66, -3.576, 18.464], [-6.669, -6.566, 18.45], [-0.645, -0.565, 18.448], [-6.679, -3.61, 18.459], [-9.662, -6.599, 18.446], [-3.662, -0.601, 18.455], [-7.411, -1.344, 19.12], [-10.413, -4.335, 19.114], [-4.41, 1.666, 19.116], [-5.184, -5.102, 19.772], [-8.178, -8.084, 19.763], [-2.177, -2.1, 19.756], [-5.144, -2.086, 19.763], [-8.146, -5.086, 19.775], [-2.134, 0.93, 19.747], [-8.913, -2.844, 20.401], [-11.912, -5.834, 20.386], [-5.915, 0.162, 20.389], [-6.662, -3.606, 21.123], [-9.651, -6.588, 21.091], [-3.65, -0.581, 21.053], [-6.662, -6.576, 21.117], [-0.662, -0.573, 21.079], [-3.675, -3.591, 21.099]]}}], "notes_on_the_results": {"notes": ["in cells 1, 2 and 3 the two interfaces together are rich in the semiconductor's anions, as the search could choose among a face's endings and add atoms; a real contact with fewer to draw on could have another barrier", "at electron barriers under 0.14 eV the Fermi level is inside r²SCAN's own conduction band, whose electrons may hold the barrier up", "the search could add or remove atoms at the chemical potentials given, as if from a reservoir, and the interface energy includes what that gained; had the two crystals been their only source, with pure elements left over or the alloy's proportions shifted, the same cells would give 2.19 J/m², or less if those elements reacted in turn", "along (001) this ordered alloy is a stack of pure planes, and the search tried only three of each face's four endings, so which parent compound's layer meets the contact, and a surplus of up to a plane, may come from that limit or from only a slight preference"]}, "run_times": ["structure search with the learned potential PET-MAD, 4 runs (159 to 183 atoms): 1,104 to 1,410 s each on 16 vCPUs (AMD EPYC).", "r²SCAN relaxation in our DFT code, 3 runs (159 to 183 atoms): 262 to 486 s each on 16 vCPUs (AMD EPYC, Intel Xeon).", "r²SCAN single point in our DFT code (181 atoms): 1,087 s on 60 vCPUs (AMD EPYC).", "r²SCAN single point in our DFT code (183 atoms): 371 s on 60 vCPUs (Intel Xeon).", "r²SCAN single point in our DFT code (159 atoms): 227 s on 16 vCPUs (AMD EPYC)."]}